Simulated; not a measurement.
{"formula": "SrLaAgTe2Se", "space_group": "Cmcm", "property": "band gap under pressure", "method": {"name": "r²SCAN+rVV10, from cells of slightly less and more volume with the shape and atoms relaxed, at 0 K", "program": "dft", "known_error": "In our tests of r²SCAN on nine mostly stiff crystals without moments, the gap's dE/d ln V was on average 1.0 eV from the measured one and its dE/dP 7 meV per GPa, though a soft crystal's error per GPa can be many times that."}, "notes": ["The slopes leave out spin–orbit coupling, which can change them.", "The remaining notes are on the crystal's structure and ground state.", "r²SCAN+rVV10 puts Cu's and Ag's filled d levels too high, so such a compound's gap is typically 0.6 to 1.1 eV too narrow, and can close.", "With spin–orbit coupling a gap in r²SCAN+rVV10 is usually too narrow, so it needn't be nearer the real one than the gap without."], "values": {"gap_slope_with_pressure_meV_per_GPa": -50.2, "gap_slope_with_log_volume_eV": 2.21, "least_direct_gap_slope_with_log_volume_eV": 1.3, "hydrostatic_bulk_modulus_GPa": 44.1}, "structure": {"cell": {"a": 4.475, "b": 14.593, "c": 11.16}, "sites": [["Ag", "4c", 0, 0.4773, 0.25], ["Sr", "4c", 0, 0.7359, 0.25], ["La", "4a", 0, 0, 0], ["Te", "8f", 0, 0.3497, 0.0643], ["Se", "4c", 0, 0.0831, 0.25]], "relaxed_in": "r²SCAN+rVV10", "starting_structure": "a calculated one from the Open Quantum Materials Database"}, "ground_state": {"method": "r²SCAN+rVV10", "program": "dft", "energy_above_hull_meV_per_atom": 32, "band_gap_eV": 1.33, "band_gap_with_spin_orbit_eV": 1.2, "magnetic_order": "none"}, "notes_on_the_results": {"notes": ["With 2% less and more volume (steps of 0.02 in ln V), and the shape and atoms relaxed, the pressure changes by +0.92 and −0.84 GPa, which is a bulk modulus of 44.1 GPa. Each 1% of volume changes a by 0.30%, b by 0.36% and c by 0.35%.", "The r²SCAN+rVV10 gap changes by −45 meV when squeezed and by +44 meV when stretched, so dE/d ln V is 2.21 eV and dE/dP is −50.2 meV per GPa.", "The least direct gap changes by −27 meV when squeezed and by +25 meV when stretched, so its dE/d ln V is 1.30 eV and its dE/dP is −29.6 meV per GPa."]}, "run_times": {"this_property": ["r²SCAN+rVV10 relaxation in a fixed cell, 6 runs (12 atoms, 120 k-points): from 13 s (3 steps) to 24 s (4 steps) on 16 vCPUs (AMD EPYC), summing to 1.9 min.", "r²SCAN+rVV10 single point with band energies, 3 runs (12 atoms, 24 k-points, bands at 54 k-points): 12 s each on 16 vCPUs (AMD EPYC), summing to 36 s.", "Together these used 41 vCPU-minutes."]}}